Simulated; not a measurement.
{"step": "Si–H + H′₂ → Si–H′ + HH′", "site": "a dangling bond on Si, backed by three Si (a centre of the Pb family)", "place": "0.9 Å into the Si from interface 1, Si(001) under SiO₂", "stack": "SiO₂ on Si(001)", "series": ["a molecule that takes the H off one passivated site (at H132, a dangling bond on Si, backed by three Si (a centre of the Pb family)) in a stack of SiO₂ on Si(001), by the molecule", "the step X–H + H′₂ → X–H′ + HH′ (X is the site's own atom), at the dangling bonds in a stack of SiO₂ on Si(001)"], "model": "The clean cell has 258 atoms and is 12.2 × 12.2 Å in the plane. It repeats 18 Å of Si and 12 Å of amorphous SiO₂, with no vacuum. In the plane the Si has r²SCAN's lattice constant (a = 5.444 Å). The film is one small, fully bonded network of about 2.3 g/cm³, which stands in for the glass. The channel's atoms with one, two and three bonds to O number 2, 6 and 2 at interface 1, and 4, 5 and 2 at interface 2. The cell is one of 48 networks that were annealed by switching bonds under a model of springs, with six H atoms on chosen sorts of site. The learned potential PET-MAD relaxed the lowest, and r²SCAN chose among eight for a low energy, a clean gap, a small field in the channel and a usual density. The cell was aged until 47 anneals and pushes with PET-MAD proposed nothing that r²SCAN put 0.01 eV lower. r²SCAN then relaxed its atoms and its period. A real interface has many local structures, and this is only one.", "method": "Plane-wave PAW DFT in our DFT code, with waves that fade out about a cutoff of 510 eV and end at 561, the one k-point (¼, ¼, ¼) and 0.01 eV of Gaussian smearing. A model of springs sketched routes for this step, with its possible partners and the sides from which they meet. A learned potential followed those, and proposed 2 routes. The meta-GGA r²SCAN took a single point at each one's top, and relaxed the ends of each, with all atoms free in a fixed lattice. It ran a climbing-image nudged elastic band of five inner images on 2 of them, and the one with about the lowest top is given, with a preference for the named bonds and for low ends. The screened hybrid HSE06 then relaxed that route's ends and band again. The values in the double range-separated hybrid HISS are single points on HSE06's structures. The values in r²SCAN+rVV10 and the GGA RPBE are single points on r²SCAN's structures. The periodic images of each stage's fitted dipole are removed by this study's own model of layered dielectrics. Every functional's start, top and end were solved with a search for lower electronic states. This is one step at one site of one model, and another mechanism can be lower. The energies have no vibrations, tunnelling or temperature.", "known_errors": "Against 10 measured activation energies of H₂'s reaction with dangling bonds and of the H's loss, with zero-point terms, HSE06 was 0.35 eV off on average (16% of their size). That missed our marks, but beat predicting no change between like cases. The others' mean misses were: HISS 0.36 eV (17%), r²SCAN 0.39 eV (18%). At the Si and Ge of a channel, its barriers counted from H₂ in the gas were on average 0.33 eV too low (21%), and its energies to free an H atom 0.48 eV too high (18%). Some of the measured barriers count from H₂ dissolved in the oxide, which could move that first error by 0.1 eV (6%) either way. Those are all in Si, SiGe, SiC or SiO₂, and no other material's, passivant's or step's energy was checked. In 162 cases drawn at random, a wider search from another seed found a top over 0.1 eV lower in r²SCAN for 11, by up to 1.05 eV (65% of its barrier). In 124 cases, VASP's r²SCAN barrier on the same structures differed by 0.01 eV on average (0.9%).", "conventions": "The reaction energy is the end's less the start's. Each is this route's own local minimum, with the reactants or the products side by side, and their lowest form can lie well under it. Atoms keep their numbers in the clean stack, but for added ones and the site's own H, which follow those, and z runs across the layers. Each near atom is given in one periodic image, so a bond may cross the cell's edge. An IAO charge is an atom's charge in our DFT code's intrinsic atomic orbitals.", "bonds_in_HSE06": {"broken": ["Si125–H259", "H260–H261"], "formed": ["Si125–H260", "H259–H261"]}, "barrier_eV": {"HSE06": 2.66, "HISS": 2.85, "r²SCAN": 2.64, "r²SCAN+rVV10": 2.64, "RPBE": 2.55}, "reverse_barrier_eV": {"HSE06": 2.52, "HISS": 2.73, "r²SCAN": 2.5, "r²SCAN+rVV10": 2.49, "RPBE": 2.37}, "reaction_energy_eV": {"HSE06": 0.14, "HISS": 0.12, "r²SCAN": 0.14, "r²SCAN+rVV10": 0.15, "RPBE": 0.18}, "eV over the neutral passivated site alone and H₂ in the gas": {"start": {"HSE06": 0.17, "HISS": 0.13, "r²SCAN": 0.1, "r²SCAN+rVV10": 0.0, "RPBE": 0.39}, "top": {"HSE06": 2.83, "HISS": 2.98, "r²SCAN": 2.74, "r²SCAN+rVV10": 2.64, "RPBE": 2.94}, "end": {"HSE06": 0.3, "HISS": 0.25, "r²SCAN": 0.24, "r²SCAN+rVV10": 0.15, "RPBE": 0.57}}, "agreement_of_the_functionals": {"spread_of_the_barrier": "0.30 eV, or 11% of HSE06's barrier", "all_give_the_reaction_energy_one_sign": true}, "paths": {"HSE06": {"distance_along_it_angstrom": [0.0, 2.45, 4.59, 6.33, 7.59, 8.55, 9.56], "uncorrected_energy_eV": [0.0, 0.25, 2.66, 0.33, 0.14, 0.16, 0.14], "lengths_angstrom": {"Si125–H259": [1.49, 1.49, 1.72, 2.97, 3.16, 3.19, 3.16], "Si125–H260": [4.28, 2.92, 1.68, 1.49, 1.48, 1.48, 1.48], "H259–H261": [3.66, 2.09, 1.06, 0.74, 0.74, 0.74, 0.74], "H260–H261": [0.74, 0.74, 1.06, 1.86, 2.26, 2.38, 2.34]}}, "r²SCAN": {"distance_along_it_angstrom": [0.0, 1.52, 3.1, 4.79, 5.9, 7.35, 8.14], "uncorrected_energy_eV": [0.0, 0.09, 0.46, 2.64, 0.77, 0.19, 0.14], "lengths_angstrom": {"Si125–H259": [1.49, 1.49, 1.49, 1.72, 2.62, 3.34, 3.17], "Si125–H260": [4.29, 3.36, 2.8, 1.68, 1.5, 1.49, 1.49], "H259–H261": [3.66, 2.58, 1.95, 1.06, 0.74, 0.74, 0.74], "H260–H261": [0.74, 0.74, 0.74, 1.06, 1.75, 1.91, 2.36]}}}, "hydrogen's_vibrations_in_r²SCAN": {"moving_atoms_with_all_others_held": ["H259", "H260", "H261"], "harmonic_modes_per_cm": {"start": [154, 206, 295, 425, 475, 588, 637, 2114, 4440], "top": ["1654i", 309, 436, 592, 1117, 1183, 1544, 1910, 1958], "end": [214, 274, 327, 416, 480, 595, 665, 2172, 4456]}, "zero_point_energy_to_add_eV": {"barrier": {"H": -0.018, "D": -0.013}, "reverse_barrier": {"H": -0.034, "D": -0.024}, "reaction_energy": {"H": 0.016, "D": 0.012}}}, "rates": {"about": "Estimates as (kT/h) exp(−barrier/kT), with any zero-point term above, and with no entropy or tunnelling. They are for atoms that already lie as at that end, so the supply of a reactant isn't in them. A barrier under 0.15 eV has none, nor has a path with no top between its ends, or an end that is held or that lies over a dip. The isotope ratio is from the harmonic partition functions of the modes above. An error of 0.1 eV is a factor of 18 at 125 °C, and of 6 at 400 °C.", "forward at 125 °C": {"log10_per_second": {"HSE06": -20.5, "HISS": -22.9, "r²SCAN": -20.3, "r²SCAN+rVV10": -20.3, "RPBE": -19.1}, "spread_in_decades": 3.8, "rate_over_that_with_D_for_every_moving_H": 2.3}, "forward at 400 °C": {"log10_per_second": {"HSE06": -6.6, "HISS": -8.1, "r²SCAN": -6.5, "r²SCAN+rVV10": -6.5, "RPBE": -5.8}, "spread_in_decades": 2.3, "rate_over_that_with_D_for_every_moving_H": 2.2}, "reverse at 125 °C": {"log10_per_second": {"HSE06": -18.5, "HISS": -21.2, "r²SCAN": -18.3, "r²SCAN+rVV10": -18.2, "RPBE": -16.7}, "spread_in_decades": 4.5, "rate_over_that_with_D_for_every_moving_H": 2.5}, "reverse at 400 °C": {"log10_per_second": {"HSE06": -5.5, "HISS": -7.0, "r²SCAN": -5.3, "r²SCAN+rVV10": -5.2, "RPBE": -4.3}, "spread_in_decades": 2.7, "rate_over_that_with_D_for_every_moving_H": 2.2}}, "electrons_in_HSE06": {"gap of Si, eV": 1.13, "start": {"iao_charges": {"H259": -0.07, "H260": 0.01, "H261": 0.0, "Si125": 0.0}}, "top": {"iao_charges": {"H259": -0.13, "H260": -0.13, "H261": 0.17, "Si125": 0.22}}, "end": {"iao_charges": {"H259": 0.0, "H260": -0.07, "H261": 0.0, "Si125": -0.01}}}, "ends_in_HSE06": {"start": [{"atom": "H259", "bonds_angstrom": {"Si125": 1.493}}, {"atom": "H260", "bonds_angstrom": {"H261": 0.742}}, {"atom": "H261", "bonds_angstrom": {"H260": 0.742}}, {"atom": "Si125", "bonds_angstrom": {"H259": 1.493, "Si115": 2.339, "Si131": 2.387, "Si114": 2.39}, "bond_angles_degrees": [103.0, 106.1, 106.8, 107.4, 107.9, 124.4]}], "end": [{"atom": "H259", "bonds_angstrom": {"H261": 0.74}}, {"atom": "H260", "bonds_angstrom": {"Si125": 1.485}}, {"atom": "H261", "bonds_angstrom": {"H259": 0.74}}, {"atom": "Si125", "bonds_angstrom": {"H260": 1.485, "Si115": 2.34, "Si114": 2.375, "Si131": 2.386}, "bond_angles_degrees": [103.4, 103.9, 107.2, 107.6, 107.9, 125.8]}]}, "near_atoms_in_HSE06_angstrom": {"start": {"H261": [-2.15, -0.41, 2.33], "H259": [0.09, -0.17, -0.56], "H260": [-2.74, 0.01, 2.18], "Si125": [-0.4, 1.06, -1.25], "Si131": [-0.55, 2.79, 0.38], "O207": [-1.52, -2.39, 0.94], "O251": [-0.96, 2.24, 1.88], "O180": [1.4, 1.24, 2.53], "O232": [0.91, -2.41, 1.92], "Si148": [-0.1, -3.21, 0.93], "Si115": [1.27, 1.65, -2.78], "Si114": [-2.2, 0.38, -2.67], "Si149": [0.03, 1.87, 3.13], "O231": [0.85, 3.57, 0.67], "Si124": [0.83, -3.49, -1.28], "O202": [3.59, 0.55, -1.16], "O196": [-3.66, -1.23, -0.13], "Si166": [-3.13, -2.47, 0.76], "Si118": [2.44, -2.13, -2.52], "Si126": [3.24, 2.08, -1.62], "Si156": [2.57, 0.41, 3.26], "O193": [-0.64, 0.75, 4.07], "O183": [-1.62, 3.9, -0.13], "O203": [3.71, 0.12, 2.18], "O198": [2.0, -0.99, 3.82], "Si145": [1.83, -2.49, 3.24], "Si129": [4.18, -0.96, -1.39], "O189": [-4.28, 1.23, -0.63], "O216": [4.51, -1.4, 0.15], "O225": [-4.33, 1.84, 1.92], "Si153": [4.97, -0.37, 1.32], "O247": [-3.93, -2.58, 2.16], "O220": [-0.81, -1.8, 4.91], "Si155": [-0.81, -0.25, 5.32], "Si165": [-4.19, 2.48, 3.39], "O200": [-3.93, 1.23, 4.38]}, "top, those over 0.1 Å from the start": {"H261": [0.0, 0.0, 0.0], "H259": [0.92, 0.47, -0.23], "H260": [-1.06, -0.02, -0.07], "Si125": [-0.4, 1.08, -1.15]}, "end, those over 0.1 Å from the start": {"H261": [1.84, -1.01, 0.5], "H259": [1.91, -0.3, 0.29], "H260": [-0.05, -0.16, -0.6], "O232": [0.9, -2.5, 1.97]}}, "other_routes_in_r²SCAN": ["Its top lies 0.11 eV over the given one's."], "run_times": ["r²SCAN relaxation in our DFT code (258 atoms): 66 s on 16 vCPUs (AMD EPYC).", "r²SCAN single point with a search for lower states in our DFT code, 4 runs (258 to 260 atoms): 119 to 453 s each on 16 vCPUs (AMD EPYC, Intel Xeon).", "sketches of the reaction's routes from a model of springs: 3 s on 2 vCPUs (AMD EPYC).", "searches for saddles and their ends with a learned potential, and not DFT (260 atoms): 118 s on one shared H100.", "r²SCAN single point in our DFT code, 2 runs (260 atoms): 50 to 73 s each on 16 vCPUs (AMD EPYC, Intel Xeon 6975P-C).", "r²SCAN relaxation of a reaction's end in our DFT code, 4 runs (260 atoms): 118 to 195 s each on 16 vCPUs (AMD EPYC, Intel Xeon, Intel Xeon 6975P-C).", "r²SCAN elastic band in our DFT code, 2 runs (260 atoms): 1,143 to 1,188 s each on 16 vCPUs (AMD EPYC, Intel Xeon 6975P-C).", "HSE06 relaxation in our DFT code (258 atoms): 20 s on one H100.", "HSE06 single point with a search for lower states in our DFT code (258 atoms): 34 s on one H200.", "HSE06 relaxation of a reaction's end in our DFT code (260 atoms): 788 s on 16 vCPUs (Intel Xeon).", "HSE06 relaxation of a reaction's end in our DFT code (260 atoms): 14 s on one H100.", "HSE06 elastic band in our DFT code (260 atoms): 152 s on one H100.", "HSE06 single point with a search for lower states in our DFT code, 3 runs (260 atoms): 35 to 37 s each on one H100.", "HISS single point with a search for lower states in our DFT code, 3 runs (260 atoms): 49 s each on one H100.", "HISS single point with a search for lower states in our DFT code (258 atoms): 60 s on one H200.", "RPBE single point with a search for lower states in our DFT code, 4 runs (258 to 260 atoms): 65 to 311 s each on 16 vCPUs (AMD EPYC, Intel Xeon).", "r²SCAN+rVV10 single point with a search for lower states in our DFT code, 4 runs (258 to 260 atoms): 100 to 337 s each on 16 vCPUs (AMD EPYC, Intel Xeon).", "r²SCAN displacements of hydrogen in our DFT code, 3 runs (260 atoms): 431 to 904 s each on 16 vCPUs (AMD EPYC, Intel Xeon)."]}